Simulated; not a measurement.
{"what": "Modifying a surface, as before an etch: added F, on bare Ir(111)", "coverage": "6 F atoms in the cell, which is 7.9 per nm², or 1/2 for each (1×1) cell of the unreconstructed face", "series": "The coverage changes, through 1, 3, 4, 6, 9, 12 and 18 in the cell.", "method": "Plane-wave PAW DFT in our DFT code, with a smooth cutoff centred on 570 eV, a shifted 4×4 mesh, a dipole correction, and Gaussian smearing of 0.2 eV, extrapolated to zero. Slabs and gases were relaxed in r²SCAN+rVV10. RPBE and rev-vdW-DF2 are single points on the r²SCAN+rVV10 structures and lattice, and of those only rev-vdW-DF2 has dispersion. The cell keeps the untreated lattice, so a modified layer can be strained. Energies have no zero-point, thermal or spin–orbit terms, and none is a barrier. Each slab's energy had a search for lower electronic states, spin-polarised ones included. Each gas is the lowest of a few shapes, in each functional's own lowest spin, which needn't be the measured ground state.", "starting_surface": "Ir₆₀, over 76.4 Å². The slab was cut from the bulk crystal, with 5 atomic layers. The lowest 2 are held at the bulk's places.", "search": "Basin hopping with short anneals, on the learned potentials PET-MAD-XS and PET-MAD-S (1.6), which have no spin, tried 10,469 structures, with the added atoms on the surface, in its bonds and beneath it. The lowest structures with other added elements were also tried here, first on a learned potential. The surface's own atoms could move, but none was added or lost. A structure didn't count if a molecule had come off, if two like added atoms had bonded, if one lay among the held atoms, or if it stood over 6 Å above the starting top. DFT calculated 16 of them and relaxed 8, with PET-MAD-S choosing the optimiser's steps. DFT ranked them without spin, apart from the few that had a search for lower states, and then tried 1 of the others again with spin. The lowest in this cell needn't be the real surface's form, nor one that it can reach.", "known_errors": "This kind's check against measurements passed for structures, and missed for energies and levels. In r²SCAN+rVV10, 25 bond lengths of adatoms on metals, Si and Ge were off by a mean 1.3% (0.03 Å), and the commonest site was right in all 30 layers, though for I on Ni(100) the lowest structure was a rebuilt one, and not the measured overlayer. It overbound H, O, Cl and I on metals by a mean 12% of the bond to the free atom (0.41 eV in 14 cases, against a mark of 8%), and by 28% in the four with a halogen. On those 14, rev-vdW-DF2 erred by 12% and RPBE by 5%. They take the lowest calculated coverage, which can be below the measured one. In r²SCAN+rVV10, eight changes of a work function, ionisation energy or electron affinity were off by a mean 38% (0.51 eV, against a mark of 25%), and 11 of 12 measured signs were right. The largest error was 87% (2.6 eV), for O on diamond, where the search found a rebuilt layer that the real surface needn't have. Against nine measured enthalpies of reactions among main-group gases, the bare electronic energies were off by a mean 2% (0.16 eV) in r²SCAN+rVV10, 8% in RPBE, 5% in rev-vdW-DF2 and 2% in HSE06. Against four of tungsten's fluorides, which also lack spin–orbit coupling, r²SCAN+rVV10 overbound by a mean 7% (0.9 eV). Removal energies haven't been checked against measurements, and aren't etch rates. They can jump by several eV between coverages, with how well the hole heals. Of about 1,600 whose remaining atoms another calculation also reached, a fifth were over 10% lower with the rest in its lowest known form. RPBE's removal energies can be far below the others'. In one test each on Si, TiN and HfO₂, relaxing the slabs in RPBE at its own volume raised them by 1, 5 and 19% (up to 0.65 eV), which closed under a fifth of that difference. A second search, twice as hard and from another seed, ended over 0.05 eV a cell above or below the first in 3 of 78 plain overlayers, and in 33 of 76 rebuilt layers. Those 33 differed by a median 3% of the mean reaction energy (0.04 eV), and four by over 10%. On the same structures and one k-point, VASP differed from our DFT code by a mean 0.7% in both 173 reaction energies (0.01 eV) and 100 removal energies (0.03 eV).", "lowest_structure_in_r²SCAN+rVV10": "The added atoms lie on the surface, and break none of its back bonds.", "reaction_energies_eV (negative is downhill)": [{"reaction": "1/2 F₂(g) → F(surface)", "mean_from_the_starting_surface": {"r²SCAN+rVV10": -2.63, "RPBE": -2.09, "rev-vdW-DF2": -2.41}, "methods_on_its_sign": "they agree", "mean_from_4_to_6_in_the_cell": {"r²SCAN+rVV10": -2.59, "RPBE": -2.02, "rev-vdW-DF2": -2.37}}, {"reaction": "F(g) → F(surface)", "mean_from_the_starting_surface": {"r²SCAN+rVV10": -3.49, "RPBE": -3.07, "rev-vdW-DF2": -3.59}, "methods_on_its_sign": "they agree"}, {"reaction": "HF(g) → F(surface) + 1/2 H₂(g)", "mean_from_the_starting_surface": {"r²SCAN+rVV10": 0.19, "RPBE": 0.61, "rev-vdW-DF2": 0.3}, "methods_on_its_sign": "they agree"}], "taking_off_an_atom": {"about": "The energy to take one atom of the surface into the gas, alone or with ligands from within 5 Å. PET-MAD-S ranked up to 12 unlike atoms that have enough within that reach, mostly with only their own and the nearest others, and DFT relaxed what the easiest of those left behind. That had no further search, so each value is an upper bound on its reaction's energy in this cell. A lone atom was taken from a modified site. Bonds and moves are net changes, since a like atom can drop into the hole. Only these products were tried.", "from_this_surface": [{"leaves_as": "IrF(g)", "its_unpaired_electrons_in_r²SCAN+rVV10": 2, "energy_eV": {"r²SCAN+rVV10": 7.63, "RPBE": 6.01, "rev-vdW-DF2": 7.51}, "methods_on_the_sign": "they agree", "bonds_cut": {"Ir–Ir": 9}, "net_bonds_gained_by_the_rest": {"Ir–F": 1}, "its_ligands": "It had 1 of its 1 ligand already.", "atoms_tried": 7, "largest_move_of_the_rest_Å": 1.65}, {"leaves_as": "IrF₄(g)", "its_unpaired_electrons_in_r²SCAN+rVV10": 3, "energy_eV": {"r²SCAN+rVV10": 5.43, "RPBE": 3.03, "rev-vdW-DF2": 4.95}, "methods_on_the_sign": "they agree", "bonds_cut": {"Ir–Ir": 9, "Ir–F": 3}, "its_ligands": "It had 1 of its 4 ligands, and took 3 from other atoms.", "atoms_tried": 8, "largest_move_of_the_rest_Å": 0.6, "with_the_rest_in_its_lowest_known_form": {"about": "Another calculation reached a lower structure of the remaining atoms, by taking IrF off the surface with added F (3 in the cell). Getting there from this one may take several hops, which weren't calculated.", "energy_eV": {"r²SCAN+rVV10": 5.24, "RPBE": 2.9, "rev-vdW-DF2": 4.78}}}, {"leaves_as": "IrF₆(g)", "its_unpaired_electrons_in_r²SCAN+rVV10": 3, "energy_eV": {"r²SCAN+rVV10": 6.58, "RPBE": 3.87, "rev-vdW-DF2": 5.85}, "methods_on_the_sign": "they agree", "bonds_cut": {"Ir–Ir": 9, "Ir–F": 5}, "its_ligands": "It had 1 of its 6 ligands, and took 5 from other atoms.", "atoms_tried": 1, "largest_move_of_the_rest_Å": 0.06}], "from_the_starting_surface": [{"leaves_as": "Ir(g)", "its_unpaired_electrons_in_r²SCAN+rVV10": 3, "energy_eV": {"r²SCAN+rVV10": 9.39, "RPBE": 8.04, "rev-vdW-DF2": 9.35}, "methods_on_the_sign": "they agree", "bonds_cut": {"Ir–Ir": 9}, "atoms_tried": 1, "largest_move_of_the_rest_Å": 0.05}]}, "the_modified_layer": {"about": "All in r²SCAN+rVV10, as means over each group. For the surface's own atoms, two numbers are the values before and after the modification. Bonds are judged by distance. A back bond joins two of the starting surface's atoms, other than H and terminal groups, and counts as broken once it's 25% longer or another atom has gone into it. ICOHP (more negative for a stronger covalent bond, and not a bond energy) and the bond order ICOBI come from our DFT code's own, still provisional projection, and compare only between bonds of the same elements. Bader's charges are left out where their basins are in doubt. Löwdin's depend on the projection, and show only trends.", "added_atoms": [{"atoms": "6 F, bonded to 1 Ir", "height_over_those_Å": 1.9, "Bader_charge_e": -0.51, "Löwdin_charge_e": -0.43, "F–Ir": {"length_Å": 1.901, "ICOHP_eV": -4.21, "ICOBI": 0.48}}], "lowest_and_highest_added_atom_over_the_starting_top_Å": [1.91, 1.92], "mean_distance_to_the_nearest_like_added_atom_Å": {"F": 2.75}, "the_surface's_atoms": [{"atoms": "6 Ir, bonded to 1 F of the added atoms", "rise_Å": 0.02, "Bader_charge_e": [-0.07, 0.4], "change_of_Löwdin_charge_e": 0.37, "back_bonds_an_atom": {"before": 9.0, "kept": 9.0}, "kept_back_bonds": {"to": "Ir", "length_Å": [2.699, 2.708], "ICOHP_eV": [-1.53, -1.45], "ICOBI": [0.277, 0.251]}}], "broken_back_bonds_in_the_cell": 0}, "levels_eV": {"work_function_before_and_after": {"r²SCAN+rVV10": [5.65, 7.7], "RPBE": [5.36, 7.25], "rev-vdW-DF2": [5.77, 7.65]}, "its_change": {"r²SCAN+rVV10": 2.05, "RPBE": 1.9, "rev-vdW-DF2": 1.88}}, "other_structures": {"others_that_r²SCAN+rVV10_relaxed_to_within_0.01_to_0.2_eV_a_cell": 4, "some_with_other_sites_or_bonds (which needn't be the next lowest)": [{"r²SCAN+rVV10_energy_above_this_one_eV_a_cell": 1.09, "added_atoms": "4 F bonded to 2 Ir; 2 F bonded to 1 Ir. Broken bonds of the surface's own: 7. New ones: 1."}]}, "structure": {"about": "Relaxed in r²SCAN+rVV10, in Cartesian Å, and without its 36 deepest atoms.", "cell": [[9.391, 0.0, 0.0], [-4.695, 8.133, 0.0], [0.0, 0.0, 28.0]], "added": ["F -0.80 6.89 12.72", "F 1.57 2.59 12.72", "F 3.95 4.02 12.72", "F 1.60 5.48 12.71", "F 6.20 5.50 12.71", "F -0.85 3.98 12.71"], "others": ["Ir 1.58 5.45 10.82", "Ir -0.81 4.03 10.82", "Ir -0.78 6.82 10.81", "Ir 3.92 4.05 10.81", "Ir 1.56 2.67 10.81", "Ir 6.24 5.44 10.81", "Ir 6.28 0.04 10.77", "Ir 8.58 1.32 10.77", "Ir 3.90 6.83 10.77", "Ir 6.26 2.66 10.77", "Ir 1.54 0.01 10.76", "Ir 3.94 1.34 10.76", "Ir 0.78 4.07 8.69", "Ir -1.57 5.42 8.68", "Ir 3.12 5.41 8.66", "Ir 5.47 4.08 8.65", "Ir 0.78 6.76 8.65", "Ir 3.12 2.72 8.65", "Ir -1.56 8.12 8.63", "Ir 0.80 1.37 8.62", "Ir -1.56 2.73 8.62", "Ir 5.49 6.76 8.62", "Ir 3.14 8.13 8.59", "Ir 5.48 1.36 8.59"]}, "run_times": ["r²SCAN+rVV10 relaxation of the starting surface in our DFT code, with other functionals' single points (60 atoms): 1,848 s on 16 vCPUs (AMD EPYC).", "r²SCAN+rVV10 relaxations of a gas in our DFT code, with other functionals' single points, 8 runs (1 to 7 atoms): 29 to 2,480 s each on 8 vCPUs (AMD EPYC, Intel Xeon).", "relaxations with the treatment undone, on the learned potential PET-MAD-S (1.6): 19 s on 32 vCPUs (AMD EPYC).", "r²SCAN+rVV10 relaxations of the surfaces that products leave behind, in our DFT code, with other functionals' single points, 2 runs (59 to 64 atoms): 1,747 to 4,571 s each on 32 vCPUs (Intel Xeon).", "basin hopping on the learned potentials PET-MAD-XS and PET-MAD-S (1.6), 2 runs (66 atoms): 963 to 1,149 s each on 16 vCPUs (AMD EPYC).", "r²SCAN+rVV10 relaxations of a coverage's candidates in our DFT code, with other functionals' single points, 2 runs (66 atoms): 1,898 to 3,080 s each on 32 vCPUs (AMD EPYC, Intel Xeon).", "relaxations with a learned potential, and not DFT, 2 runs (66 atoms): 1 s each on one shared H100.", "a look for atoms to remove, on the learned potential PET-MAD-S (1.6): 43 s on 32 vCPUs (AMD EPYC 9755)."]}